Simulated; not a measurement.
{"formula": "LaZrIr2Zn", "space_group": "I-4m2", "property": "electric field gradients and quadrupole couplings", "method": {"name": "r²SCAN", "program": "our DFT code", "known_error": "These runs use's own PAW data, which differ from the ground state's."}, "notes": ["The gradients are for atoms at rest. Vzz is the tensor's principal value of largest size. A coupling is the size of eQVzz/h, for the isotope's tabulated quadrupole moment Q (Stone, IAEA, INDC(NDS)-0833, 2021).", "Spin–orbit coupling is left out, which can move the gradients at and beside Ir. In our tests it moved some heavy elements' by next to nothing, and Bi's in Bi₂Se₃ by over half."], "caution": "Some of these results are doubtful; see the notes after them.", "values": {"sites": {"La": {"Vzz_1e21_V_per_m2": 10.6, "asymmetry": 0.0, "isotope": "139La", "quadrupole_coupling_size_MHz": 52.7, "highest_NQR_line_MHz": 11.3}, "Zr": {"Vzz_1e21_V_per_m2": 2.97, "asymmetry": 0.0, "isotope": "91Zr", "quadrupole_coupling_size_MHz": 12.6, "highest_NQR_line_MHz": 3.79}, "Ir": {"Vzz_1e21_V_per_m2": -24.0, "asymmetry": 0.58, "Vzz_axis": "along c (towards a neighbouring Ir)", "isotope": "191Ir", "quadrupole_coupling_size_MHz": 474, "highest_NQR_line_MHz": 250}, "Zn": {"Vzz_1e21_V_per_m2": 0.13, "asymmetry": 0.0, "isotope": "67Zn", "quadrupole_coupling_size_MHz": 0.379, "highest_NQR_line_MHz": 0.114}}}, "structure": {"cell": {"a": 4.141, "c": 11.967}, "sites": [["La", "2a", 0, 0, 0], ["Zr", "2c", 0, 0.5, 0.25], ["Ir", "4e", 0, 0, 0.3906], ["Zn", "2d", 0, 0.5, 0.75]], "relaxed_in": "r²SCAN", "starting_structure": "a calculated one from the Alexandria database"}, "ground_state": {"method": "r²SCAN", "program": "our DFT code", "energy_above_hull_meV_per_atom": 56, "magnetic_order": "none"}, "repeats": [{"of": "a calculation of field gradients", "report": ["Electric field gradients at Ir, by VASP in r²SCAN, for the crystal at rest. Vzz is the tensor's principal value of largest size, in 10²¹ V/m², and η its asymmetry. C_Q is the size of eQVzz/h, for ¹⁹¹Ir, which has spin 3/2 and Q = +816 mb. Every atom is held where it was in our DFT code's calculation of the field gradients.", "Ir: Vzz = −30.7 along c (towards a neighbouring Ir) and η = 0.42, so ¹⁹¹Ir has C_Q = 605 MHz and its NQR line at 311 MHz.", "Vzz at other sites: La +9.95, Zr +2.83, Zn +0.42.", "Spin–orbit coupling is left out, which can move the gradients at and beside Ir.", "The number of sites follows from the structure, which the repeat holds, so it isn't checked.", "In our repeats of about 150 crystals, VASP's gradients of over 10²¹ V/m² at Os to Hg differed in size from those of our DFT code by a median 19%, and were the larger four times in five."]}], "notes_on_the_results": {"notes": ["By Löwdin's projections in our DFT code, Ir's d orbitals hold 8.19 electrons, and dxy + dx²−y² − (dxz + dyz)/2 − dz² is +0.14, with z along the axis of Vzz. These counts move charge from anions to cations, so they compare only between sites with like neighbours, and to about 0.03 electron. A positive imbalance makes Vzz more positive, but uneven p orbitals, which aren't counted, often outweigh it.", "The gradient at Ir is less sure than the known error says.", "At La, Zr and Zn, a coarser mesh of k-points may change the gradient by up to a quarter, or by 0.04 × 10²¹ V/m² where it is small."]}, "run_times": {"this_property": ["Our DFT code, r²SCAN single point with electric field gradients (5 atoms, 4,000 k-points): 56 s on 4 vCPUs (Intel Xeon).", "Our DFT code, r²SCAN single point with electric field gradients on a coarser k-mesh as a check (5 atoms, 1,944 k-points): 19 s on 4 vCPUs (Intel Xeon).", "Our DFT code, r²SCAN single point (5 atoms, 864 k-points): 22 s on 4 vCPUs (AMD EPYC).", "Together these used 6.5 vCPU-minutes."]}}